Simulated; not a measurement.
{"formula": "InGaAlSb3", "space_group": "Imm2", "property": "point defect", "of": {"defect": "Al on Ga's site"}, "method": {"name": "HSE06 supercell at one k-point, with the atoms held where r²SCAN+rVV10 left them after a search in PBEsol, and corrected for its size", "program": "VASP 6.6.1, with our DFT code for the band gap and the permittivities, and pydefect 0.10.1 for the correction"}, "notes": ["Charges from +2 to −2 were calculated, in a supercell of 54 atoms whose images lie 13.3 Å apart. There, at one mean-value k-point, away from Γ, VASP relaxed 15 defect structures with PBEsol, and then, with r²SCAN+rVV10, the best at each charge that the defect held. A relaxation stops, often at its first step in the second functional, once it is predicted to gain under 4 meV more in the first or 8 meV in the second, and that gain is counted. One that runs out of steps may have up to 50 meV left. The size correction (after Kumagai and Oba) uses a static permittivity of 14.6 to 14.9 by axis.", "An electron that might trap itself beside it wasn't sought. Only the nearest neighbours are listed, so longer bonds may be left out.", "The remaining notes are on the crystal's structure and ground state.", "Without spin–orbit coupling, a narrow gap in r²SCAN+rVV10 of a compound of Sb, Te, Hg or Tl can be too wide as well as too narrow.", "With spin–orbit coupling a gap in r²SCAN+rVV10 is usually too narrow, so it needn't be nearer the real one than the gap without."], "values": {"host_band_gap_eV": 0.95, "stable_charges": [0], "transition_levels": []}, "structure": {"cell": {"a": 4.417, "b": 4.424, "c": 18.834}, "sites": [["In", "2a", 0, 0, 0], ["Ga", "2a", 0, 0, 0.3305], ["Al", "2a", 0, 0, 0.6705], ["Sb", "2b", 0, 0.5, 0.2509], ["Sb", "2b", 0, 0.5, 0.5911], ["Sb", "2b", 0, 0.5, 0.9095]], "relaxed_in": "r²SCAN+rVV10", "starting_structure": "a calculated one from the Materials Project"}, "ground_state": {"method": "r²SCAN+rVV10", "program": "our DFT code", "energy_above_hull_meV_per_atom": 13, "magnetic_order": "none"}, "notes_on_the_results": {"notes": ["VASP then ran HSE06 on one of the defect's structures and on the perfect cell, with the atoms held. Those are the states that were stable in r²SCAN or might become so, and the hybrid hasn't tested any other charge. The valence-band top is the perfect cell's highest level, moved by r²SCAN's step from its k-point to the true top, and the gap of 0.9 eV is HSE06's by our DFT code. These values leave out spin–orbit coupling, which narrows the ground state's gap by 0.20 eV.", "The defect is neutral at every Fermi level, with no level found in the gap. No positive state was found to be stable in the gap. No negative state was found to be stable in the gap.", "Counting from the valence-band top, the study from r²SCAN+rVV10's energies, in the same gap, has no level in the gap.", "At a charge of 0, it has 4 Sb at 2.68 Å, where Ga had 4 Sb at 2.67 Å."], "on_the_method": {"known_error": "This sort of defect wasn't checked systematically, but donors' levels deeper than 0.1 eV were 0.3 eV from measured ones on average, and anion vacancies' 0.5 eV."}}, "run_times": {"this_property": ["Our DFT code, r²SCAN single point, 2 runs (6 atoms): 11 s (48 k-points) and 31 s (200 k-points) on 4 vCPUs (AMD EPYC).", "Our DFT code, r²SCAN single point with band energies, 2 runs (6 atoms, 147 k-points): 13 s (bands at 4 k-points) and 29 s (bands at 110 k-points) on 4 vCPUs (AMD EPYC).", "Our DFT code, HSE06 single point with band energies (6 atoms, 72 k-points, bands at 2 k-points): 49 s on 16 vCPUs (AMD EPYC).", "Our DFT code, r²SCAN single point with band energies (6 atoms, 147 k-points, bands at 4 k-points): 10 s on 4 vCPUs (AMD EPYC).", "Our DFT code, r²SCAN DFPT Γ-point phonons, permittivity and Born charges with their ground state (6 atoms, 200 k-points, further k-points of its own for the field's response): 73 s on 16 vCPUs (AMD EPYC).", "pydefect, finite-size charge corrections, 12 runs: 2 s each on 4 vCPUs (AMD EPYC), summing to 24 s.", "Its runs, timed or not, include those on the perfect crystal, and the semilocal search for the defect's structures."]}}